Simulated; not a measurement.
{"formula": "Sr2CaAl2P4", "space_group": "C2/m", "property": "lattice thermal conductivity", "of": {"temperature_K": 300}, "method": {"name": "the phonons' Boltzmann equation with three-phonon, four-phonon and isotope scattering, and wave-like tunnelling between branches, on forces from r²SCAN", "program": "The DFT code, phono3py 4.13 and FourPhonon 1.3, with our own scripts for the force constants", "known_error": "In our test of r²SCAN near 300 K on 44 crystals that are bonded in three dimensions, it lay typically 13% above single crystals' measured values and 50% above polycrystals', and one in ten was off by a factor of 2."}, "notes": ["Sr and Ca are ordered here on sites with like surroundings, over which a real sample may mix them at random. The conductivity is the ordered model's. Scattering by disorder is left out, so the disordered alloy's may be several times lower, above all where it mixes unlike masses.", "The conductivity is a mean over directions, for the perfect lattice as it is at 0 K, whether or not that survives to this temperature.", "The force constants were fitted to the forces in 158 randomly displaced supercells, with Born charges found by perturbation theory with r²SCAN.", "The strongest bonds set the cubic forces' share, which says little of a loosely held atom.", "The carriers' medians are weighted by the heat that each mode carries, and that of the free path needn't be the product of the other two. These medians follow whichever modes still carry the heat, so more scattering can raise them.", "The carriers' speed along a direction is only its part that way, and the figures that name no direction are of the mean.", "Branches are counted from the lowest at each wavevector.", "The phonons' mesh has 1,350 wavevectors, and a listed mode's share of the heat is that of all its equivalent wavevectors together. The modes nearest Γ also stand for the longer waves that the mesh misses, so their shares, and those of the lowest frequencies, depend on the mesh.", "Tunnelling between branches is in the conductivity, and is left out of the shares of the heat and of the medians.", "An element's sites are numbered in the order in which the structure lists them.", "Wavevectors q are in the reciprocal axes of the conventional cell."], "values": {"conductivity_W_per_m_K": 3.9, "conductivity_by_axis_W_per_m_K": {"a": 3.0, "b": 5.9, "c": 2.6}, "principal_conductivities_W_per_m_K": [2.6, 3.1, 5.9], "isotopically_pure_conductivity_W_per_m_K": 3.9, "conductivity_in_100_nm_grains_W_per_m_K": 2.8, "conductivity_by_axis_within_one_100_nm_grain_W_per_m_K": {"a": 2.3, "b": 4.5, "c": 1.7}, "frequency_below_which_heat_is_carried_in_100_nm_grains_cm-1": {"50%": 86, "90%": 228}, "percent_of_heat_by_the_lowest_three_branches_in_100_nm_grains": 48, "lattice_thermal_diffusivity_mm2_per_s": 2.4, "isochoric_heat_capacity_MJ_per_m3_K": 1.6, "heat_carriers": {"median_free_path_nm": 20, "median_speed_km_per_s": 2.8, "median_lifetime_ps": 7.3, "percent_of_heat_capacity_that_carries_half_the_heat": 1.6}, "heat_carriers_along_the_best_direction": {"median_speed_km_per_s": 2.0, "median_lifetime_ps": 5.8, "percent_of_heat_capacity_that_carries_half_the_heat": 2.2}, "heat_carriers_along_the_worst_direction": {"median_speed_km_per_s": 2.3, "median_lifetime_ps": 11, "percent_of_heat_capacity_that_carries_half_the_heat": 0.36}, "frequency_below_which_heat_is_carried_cm-1": {"50%": 65, "90%": 203}, "percent_of_heat_by_frequency_cm-1": {"0 to 50": 37, "50 to 100": 30, "100 to 150": 15, "150 to 200": 8, "200 to 250": 4, "250 to 300": 2, "over 300": 5}, "percent_of_heat_by_branch": {"1": 13, "2": 25, "3": 23, "4": 5, "5": 4, "6": 2, "7 to 27": 28}, "modes_that_carry_the_most_heat": [{"branch": 3, "at": "q = (0, 1/15, 0)", "equivalent_wavevectors": 2, "frequency_cm-1": 36, "speed_km_per_s": 6.2, "lifetime_ps": 57, "percent_of_heat": 3.7}, {"branch": 2, "at": "q = (0, 1/15, 1/9)", "equivalent_wavevectors": 4, "frequency_cm-1": 29, "speed_km_per_s": 3.7, "lifetime_ps": 80, "percent_of_heat": 2.8}, {"branch": 3, "at": "q = (0, 0, 1/9)", "equivalent_wavevectors": 2, "frequency_cm-1": 31, "speed_km_per_s": 5.8, "lifetime_ps": 48, "percent_of_heat": 2.3}, {"branch": 3, "at": "q = (1/5, 1/15, 0)", "equivalent_wavevectors": 4, "frequency_cm-1": 42, "speed_km_per_s": 5.6, "lifetime_ps": 21, "percent_of_heat": 1.7}, {"branch": 2, "at": "q = (1/5, 0, −1/9)", "equivalent_wavevectors": 2, "frequency_cm-1": 20, "speed_km_per_s": 3.6, "lifetime_ps": 83, "percent_of_heat": 1.6}, {"branch": 3, "at": "q = (1/5, 1/15, −1/9)", "equivalent_wavevectors": 4, "frequency_cm-1": 45, "speed_km_per_s": 5.5, "lifetime_ps": 20, "percent_of_heat": 1.5}, {"branch": 3, "at": "q = (1/5, 0, 0)", "equivalent_wavevectors": 2, "frequency_cm-1": 26, "speed_km_per_s": 5.5, "lifetime_ps": 38, "percent_of_heat": 1.4}, {"branch": 3, "at": "q = (0, 1/15, 1/9)", "equivalent_wavevectors": 4, "frequency_cm-1": 43, "speed_km_per_s": 5.4, "lifetime_ps": 14, "percent_of_heat": 1.1}], "heat_capacity_weighted_anharmonic_linewidth_percent_of_frequency": 1.4, "cubic_forces_at_classical_thermal_displacements_percent_of_harmonic": 18, "four_phonon_percent_of_heat_carrying_phonons_scattering": 7, "tunnelling_percent_of_conductivity": 4}, "structure": {"cell": {"a": 15.344, "b": 3.957, "c": 7.379, "beta": 110.17}, "sites": [["Sr", "4i", 0.1214, 0, 0.5407], ["Ca", "2a", 0, 0, 0], ["Al", "4i", 0.3286, 0, 0.0207], ["P", "4i", 0.2135, 0, 0.1871], ["P", "4i", 0.4729, 0, 0.2561]], "relaxed_in": "r²SCAN", "starting_structure": "a calculated one from the Alexandria database"}, "ground_state": {"method": "r²SCAN", "program": "dft", "energy_above_hull_meV_per_atom": 49, "magnetic_order": "none"}, "notes_on_the_results": {"notes": ["The direction of the lowest principal value lies 6° from c.", "The conductivity would be 8% higher without four-phonon scattering, and 2% lower in the relaxation-time approximation.", "Our own correction for the longest sound waves, which phono3py's mesh samples poorly, gives 10% of the conductivity.", "The grains' walls are taken to scatter every phonon. The conductivity in grains includes 0.14 W/(m K) of tunnelling, which was calculated again with the walls' scattering added to the modes' widths. The values by axis within one grain include tunnelling.", "Tunnelling isn't calculated again for the mean values without four-phonon scattering and with one isotope of each element, but is held at 0.14 W/(m K).", "By the fitted force constants, the lowest optical mode at Γ is 72 cm⁻¹, moving the atoms mostly along b, with 99% of its kinetic energy on Sr; and the lowest mode of the waves that double the cell, at q = (0, 0, 1/2), is 50 cm⁻¹, moving the atoms mostly along b, with 44% of its kinetic energy on Sr, 29% on P (17% on P1 and 12% on P2), 15% on Al and 12% on Ca. A mode can be low because its atoms are heavy, so these shares needn't show which atom is held most loosely.", "A separate calculation of its harmonic spectrum, by frozen waves, found no imaginary mode at its own wavevectors.", "The remaining notes are on the crystal's structure and ground state.", "At its size, the gap in r²SCAN is typically 20 to 40% too narrow, by our tests, and can be under half the real one."]}, "run_times": {"this_property": ["Drawing of randomly displaced supercells: 1 s on 4 vCPUs (AMD EPYC).", "r²SCAN single point, 74 runs: from 8 s (45 atoms, 2×2×2 k-mesh) to 21 s (45 atoms, 18 k-points) on 16 vCPUs (AMD EPYC), summing to 15 min.", "r²SCAN single point, 88 runs: from 9 s (27 atoms, 2×2×2 k-mesh) to 29 s (36 atoms, 2×2×2 k-mesh) on 4 vCPUs (AMD EPYC), summing to 26 min.", "r²SCAN DFPT permittivity and Born charges with their ground state (9 atoms, 135 k-points, 525-point k-mesh for the density and further k-points of its own for the field's response): 90 s on 16 vCPUs (AMD EPYC).", "phono3py and FourPhonon, phonon Boltzmann transport with three-phonon scattering and randomly sampled four-phonon processes, after a fit of force constants to given forces (9 atoms, 1,350 three-phonon q-points): 6.5 min on 16 vCPUs (AMD EPYC).", "Together these used 7.8 vCPU-hours."]}}